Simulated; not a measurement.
{"formula": "RaSn2O2(OH)2", "space_group": "P2_1/m", "property": "spin–orbit splittings at the band edges", "method": {"name": "r²SCAN with spin–orbit coupling", "program": "dft", "known_error": "In our tests on 11 semiconductors with no atom heavier than tellurium, r²SCAN's split-off energies were typically 5% under the measured ones (in Carrier and Wei, arXiv:cond-mat/0403409), while its gaps are usually too narrow, and its spin splittings have had only one test against measurement (Sakano et al., arXiv:1205.3005)."}, "notes": ["The bands, and so the gap, were made self-consistent with spin–orbit coupling, with no atom moved.", "The crystal has an inversion, which with time reversal keeps every level twofold, so no band's spins are split.", "Coordinates of k are in the reciprocal axes of the conventional cell.", "The remaining notes are on the crystal's structure and ground state.", "Nearly all the compounds of Ra from which the hull is built are copies of like elements' compounds, so a missing competing phase is likelier than usual.", "The gap in r²SCAN+rVV10 is typically 20 to 30% too narrow, by our tests."], "structure": {"cell": {"a": 7.313, "b": 5.781, "c": 7.625, "beta": 109.81}, "sites": [["Ra", "2e", 0.2027, 0.25, 0.4412], ["Sn", "2e", 0.0883, 0.25, 0.8952], ["Sn", "2e", 0.6527, 0.25, 0.1388], ["O", "2e", 0.5421, 0.25, 0.3555], ["O", "2e", 0.7953, 0.25, 0.7108], ["O", "4f", 0.1435, 0.5014, 0.7307], ["H", "2e", 0.6463, 0.25, 0.4776], ["H", "2e", 0.7086, 0.25, 0.7829]], "relaxed_in": "r²SCAN+rVV10", "starting_structure": "a guess, made by putting other elements into another crystal's structure, with its cell estimated from like compounds, by learned potentials and a fit to DFT's volumes"}, "values": {"r²SCAN_gap_without_the_coupling_eV": 2.31, "r²SCAN_gap_with_the_coupling_eV": 2.31, "valence_top_at": "Γ", "conduction_bottom_at": "near k = (0, 0.38, 0.5)", "valence_spin_splitting_meV": 0, "valence_spin_splitting_coefficient_α_eV_Å": 0, "conduction_spin_splitting_meV": 0, "conduction_spin_splitting_coefficient_α_eV_Å": 0}, "ground_state": {"method": "r²SCAN+rVV10", "program": "dft", "energy_above_hull_meV_per_atom": 13, "magnetic_order": "none"}, "notes_on_the_results": {"notes": ["Without the coupling, neither edge is a threefold level that lies clear of the other bands, so no split-off energy is given.", "The remaining notes are on the crystal's structure and ground state.", "The crystal's relaxation began in space group P2_1 with 18 atoms in the primitive cell, and ended within 0.03 Å of the higher symmetry of space group P2_1/m."]}, "run_times": {"this_property": ["r²SCAN single point (18 atoms, 36 k-points): 10 s on 4 vCPUs (AMD EPYC).", "r²SCAN single point (18 atoms, 120 k-points): 8 s on 16 vCPUs (AMD EPYC).", "r²SCAN single point with band energies, 2 runs (18 atoms, 36 k-points): 6 s (bands at 47 k-points) and 9 s (bands at 93 k-points) on 16 vCPUs (AMD EPYC).", "r²SCAN single point with band energies (18 atoms, 36 k-points, bands at 17 k-points): 12 s on 4 vCPUs (AMD EPYC).", "r²SCAN+SOC single point with band energies (18 atoms, 36 k-points, with a search for the band edges over many further k-points): 11 min on 16 vCPUs (Intel Xeon).", "Together these used 3.1 vCPU-hours."]}}